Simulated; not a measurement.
{"fragment": "HN(CH3)2", "formula": "C2H7N", "face": "CoSi(100)", "about": "Part of a network of reactions for the thermal atomic layer deposition of CoSi on itself. The slab was cut from the crystal at rev-vdW-DF2's lattice (a = 4.419 Å), and is 7.5 Å thick, with its lowest 50% of atoms held and Co and Si outermost. In rev-vdW-DF2 it had the lowest surface energy, by only 1 to 3%, of 29 endings of 6 low-index faces that aren't polar, each in its smallest cell, at chemical potentials midway between those of the film's equilibria with its two neighbouring solids. In rev-vdW-DF2's tests of this slab with Cl, CO and an adatom, a finer k-mesh than the energies' moved an energy of adsorption by up to 0.008 eV (0.5%), a wider cell (where the site was the same) by 0.005 eV (0.3%), and more held layers by 0.01 eV (0.7%), where the percentages are of those energies' mean size. The clean slab has no moment in rev-vdW-DF2, but r²SCAN+rVV10 has a magnetic state that is 20 meV an atom lower, which isn't used.", "method": "Plane-wave PAW DFT. rev-vdW-DF2 made the structures and vibrations, from starts that learned potentials proposed, and r²SCAN+rVV10, optB88-vdW and RPBE are single points on those structures. optB88-vdW is close kin to rev-vdW-DF2, so their agreement shows little, and RPBE has no dispersion, so it binds large fragments too weakly. A star marks what is adsorbed. Each fragment is alone in its cell on a clean face, where a film that grows is crowded and rough. Energies are electronic, with no zero-point energy unless they say so. The slab is Co48Si48, with its lowest 48 atoms held, in a cell of 1.17 nm² by 25 Å, with a dipole correction. Its k-mesh is 2×2 shifted for structures and 3×3 for energies, which are extrapolated from a Gaussian smearing of 0.2 eV. Each energy had a search for lower electronic states. rev-vdW-DF2's also tested for a magnet, and the other methods have spin only where it found one. Free molecules and solids were relaxed in rev-vdW-DF2 too, in cells and meshes of their own, and each method has one cutoff for them and the slab. Atoms count as bonded within 1.22 times the sum of their covalent radii plus 0.1 Å, and hollows of different stacking aren't told apart. Wavenumbers are with the slab held still, so by the reduced mass the stretch of a bond to one of its atoms is too low, by up to about half where that atom is much the lighter.", "search": "The learned potential PET-MAD relaxed 112 starts, which were made by docking it at random sites. It then tried 64 changes to the lowest. Another learned potential relaxed 144 more starts. DFT relaxed 3 of the proposed structures.", "known_errors": ["Against 9 binding energies of H, O and small molecules on Ru, Rh and Ir, derived from measurements, the mean absolute error was 0.33 eV (29% of the mean size) in rev-vdW-DF2, 0.49 (43%) in r²SCAN+rVV10, 0.33 (29%) in optB88-vdW and 0.29 (25%) in RPBE. In rev-vdW-DF2, all of them were too strong. RPBE's error is mostly that of NH₃ and two alkanes, which it binds too weakly or not at all. In rev-vdW-DF2, 7 differences between them of over 0.2 eV (0.61 on average) were 25% off, and 100% had the right sign. So rev-vdW-DF2 missed our pass mark (0.2 eV and 25%, with differences under 50% off and 85% right in sign). Trends between faces are barely tested. No measured case had a halogen, a precursor or a large ligand, or was on Mo or a compound.", "A random 75 early fragments were searched again, about three times as hard and from another seed. In rev-vdW-DF2 that found a state over 0.1 eV lower (3% of a mean formation energy) in 6 of them, by at most 0.8 eV. The larger ones among them had had about 50 to 65 starts on PET-MAD, where later ones have 112."], "adsorption_energy_eV": {"reaction": "HN(CH3)2(g) → HN(CH3)2*", "rev-vdW-DF2": -1.48, "r²SCAN+rVV10": -1.64, "optB88-vdW": -1.51, "RPBE": -0.66, "range": "0.98 eV, 74% of their mean size (0.16 eV without RPBE)", "signs": "agree"}, "formation_energy_eV": {"reaction": "2 CH4(g) + NH3(g) → HN(CH3)2* + 2 H2(g)", "rev-vdW-DF2": 0.41, "r²SCAN+rVV10": 0.47, "optB88-vdW": 0.37, "RPBE": 1.53, "range": "1.16 eV, 167% of their mean size (0.10 eV without RPBE)", "signs": "agree"}, "desorption": {"about": "Whole, by detailed balance with an ideal gas, assuming that every collision sticks with no barrier, on 15 sites a nm². It may react sooner. The adsorbate's atoms vibrate harmonically on a rigid slab, with imaginary modes and those under 50 cm⁻¹ raised to that, which understates the entropy of what is loosely bound.", "°C": [200, 300, 400], "rev-vdW-DF2_zero_point_change_on_adsorbing_eV": 0.09, "free_energy_of_adsorption_at_10_Pa_eV": {"rev-vdW-DF2": [-0.15, 0.1, 0.36], "r²SCAN+rVV10": [-0.32, -0.06, 0.19], "optB88-vdW": [-0.18, 0.07, 0.33], "RPBE": [0.67, 0.93, 1.18]}, "log10_rate_constant_per_s": {"rev-vdW-DF2": [2.4, 4.9, 6.7], "r²SCAN+rVV10": [0.7, 3.5, 5.5], "optB88-vdW": [2.1, 4.7, 6.4], "RPBE": [11.2, 12.2, 12.8], "range": [10.5, 8.7, 7.3], "range_without_RPBE": [1.7, 1.4, 1.2]}}, "in_rev-vdW-DF2": {"bonded": "N to 1 Co", "bonds_to_the_slab_Å": {"N5–Co(s)": [2.05]}, "own_bonds_Å": {"C1–N5": 1.48, "N5–C7": 1.48}, "bader_charge_e": 0.11, "bader_charges_e": {"C1": 0.3, "N5": -0.95, "C7": 0.3}, "work_function_eV": {"clean": 4.79, "with_it": 3.98}, "d_band_centre_of_the_bonded_atoms_when_clean_eV": -1.05, "largest_move_of_a_slab_atom_Å": 0.17, "wavenumbers_cm-1": "53 72 87 199 230 251 264 386 444 877 983 994 1032 1105 1180 1226 1386 1400 1412 1427 1442 1446 1448 2915 2920 2999 3002 3032 3034 3320", "poses_and_their_eV_above_it_on_the_structures_mesh": [["N to 1 Co", 0.0], ["N to 1 Co", 0.11]], "structure_Å": "C1 0.00 0.00 2.87; H2 0.35 -1.04 2.78; H3 -1.01 0.07 2.46; H4 -0.02 0.28 3.94; N5 0.92 0.88 2.11; H6 0.54 1.84 2.17; C7 2.25 0.90 2.75; H8 2.17 1.15 3.82; H9 2.72 -0.09 2.64; H10 2.89 1.64 2.24; Co(s) 0.88 0.57 0.08"}, "run_times": ["a search for a fragment's poses with the learned potential PET-MAD (106 atoms): 1,001 s on 16 vCPUs (AMD EPYC).", "relaxations with a learned potential, and not DFT (106 atoms): 25 s on one shared H100.", "rev-vdW-DF2 relaxation of a slab, 4 runs (96 to 106 atoms): 26 to 386 s each on 16 vCPUs (AMD EPYC).", "rev-vdW-DF2 single point on a slab, with a search for lower electronic states, 3 runs (96 to 106 atoms): 18 to 696 s each on 16 vCPUs (AMD EPYC).", "r²SCAN+rVV10 single point on a slab, with a search for lower electronic states, 2 runs (96 to 106 atoms): 173 to 221 s each on 16 vCPUs (AMD EPYC).", "optB88-vdW single point on a slab, with a search for lower electronic states, 2 runs (96 to 106 atoms): 42 to 83 s each on 16 vCPUs (AMD EPYC).", "RPBE single point on a slab, with a search for lower electronic states, 2 runs (96 to 106 atoms): 36 to 75 s each on 16 vCPUs (AMD EPYC).", "rev-vdW-DF2 force constants of an adsorbate by finite differences in the DFT code, 2 runs (106 atoms): 630 to 811 s each on 16 vCPUs (AMD EPYC)."]}